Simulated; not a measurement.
{"material": "amorphous Ge₃₈As₃₁Se₃₁", "nominal_atomic_percent": {"As": 31.0, "Ge": 38.0, "Se": 31.0}, "how_its_cells_were_made": "A learned potential (a NEP) cooled 6 melts of about 100 atoms (starting temperature 1200 K) at 0.7 K/ps, under 0.3 GPa, and another, PET-MAD, annealed them. VASP, in r²SCAN+rVV10 without spin, then relaxed each glass's atoms and volume at 0 K. The melts were cooled under a load, which was chosen to bring six trial glasses near their measured densities. So fast a quench leaves more disorder than a real glass has, and the composition may really crystallise or unmix.", "cell": "Number 1 of 6. One cell's values scatter about the glass's.", "atoms_in_the_cell": {"As": 30, "Ge": 37, "Se": 30}, "structure": {"method": "A learned potential's quench, last relaxed in r²SCAN+rVV10 by our DFT code.", "cubic_cell_side_angstrom": 13.611, "positions_angstrom": {"As": [[10.67, 4.41, 11.84], [5.0, 2.46, 7.18], [4.23, 7.21, 3.01], [4.69, 8.0, 8.29], [2.98, 9.1, 5.68], [2.24, 12.96, 4.35], [8.53, 3.98, 13.0], [5.42, 9.29, 6.23], [10.92, 2.55, 7.61], [1.03, 7.35, 0.54], [8.05, 3.81, 8.37], [1.82, 10.51, 3.93], [5.51, 10.03, 11.57], [13.51, 6.56, 12.12], [9.2, 2.37, 1.12], [11.88, 8.2, 4.58], [3.37, 9.89, 9.29], [8.54, 5.66, 1.22], [6.89, 1.59, 1.54], [7.0, 5.95, 7.8], [10.91, 6.42, 1.46], [2.18, 10.74, 7.33], [5.57, 5.4, 1.82], [7.04, 6.29, 11.09], [5.25, 9.27, 1.95], [12.04, 4.2, 1.6], [5.76, 3.38, 9.34], [11.15, 1.8, 9.96], [1.14, 2.41, 8.54], [11.09, 6.72, 12.67]], "Ge": [[13.39, 9.07, 6.52], [12.06, 12.02, 8.43], [12.54, 0.18, 13.41], [5.92, 0.9, 9.56], [6.51, 8.42, 9.97], [8.86, 7.59, 7.4], [6.79, 11.12, 4.58], [0.65, 5.28, 1.93], [7.58, 10.87, 12.57], [10.02, 0.33, 13.48], [0.01, 11.72, 0.56], [3.33, 10.8, 1.97], [1.15, 4.81, 6.08], [1.72, 8.15, 9.72], [10.11, 13.29, 9.34], [8.88, 12.76, 11.54], [6.13, 5.29, 5.65], [11.32, 12.96, 3.6], [11.62, 3.44, 3.93], [5.21, 1.02, 13.18], [5.23, 8.3, 13.33], [3.41, 12.72, 6.52], [3.15, 1.08, 8.06], [12.73, 10.52, 3.85], [6.02, 7.47, 4.65], [7.44, 12.91, 2.6], [12.04, 4.86, 7.3], [9.08, 5.23, 10.13], [7.58, 7.35, 13.22], [3.81, 4.63, 0.36], [3.2, 6.79, 12.99], [9.6, 8.82, 5.29], [3.83, 4.23, 5.93], [6.77, 12.47, 8.32], [13.08, 1.67, 6.9], [5.88, 3.3, 3.1], [13.49, 1.04, 10.17]], "Se": [[9.7, 12.34, 1.68], [7.61, 3.71, 4.65], [8.08, 8.04, 3.56], [3.69, 0.29, 10.26], [3.0, 6.32, 10.64], [12.44, 9.91, 1.51], [13.05, 12.95, 6.4], [11.64, 9.77, 8.08], [9.06, 11.12, 5.61], [4.1, 12.95, 2.78], [1.96, 3.44, 1.22], [2.25, 11.29, 13.49], [9.08, 9.23, 13.35], [0.47, 1.68, 12.38], [1.03, 6.26, 4.08], [8.65, 0.27, 7.6], [4.87, 3.37, 12.33], [5.83, 13.02, 6.04], [0.0, 8.8, 11.23], [0.11, 12.27, 10.13], [0.67, 7.07, 7.87], [7.31, 1.02, 11.58], [8.4, 9.4, 8.94], [10.64, 6.55, 8.75], [13.36, 0.11, 2.14], [6.28, 11.94, 0.65], [10.23, 1.52, 4.25], [3.83, 2.6, 4.08], [10.64, 5.14, 5.28], [0.17, 2.64, 4.77]]}}, "density": {"method": "The volume that VASP's r²SCAN+rVV10 gave after the learned potential's quench.", "known_error": "It was about 4% under the measured density in 32 chalcogenide glasses and films.", "g_per_cm3": 4.81}, "thermal_conductivity": {"method": "Calculated by the harmonic theory of Allen and Feldman, in r²SCAN+rVV10 without spin, by our plane-wave PAW DFT code. That relaxed the cell's atoms again at its volume, to 0.003 eV/Å, and found its force constants by perturbation theory, at 300 eV and Γ. They were interpolated to 4×4×4 wavevectors, with the long-ranged forces of the Born charges. A mode's diffusivity sums its couplings to the others by the heat flux, and we gave that sum's delta function a Gaussian's standard deviation of 0.48 meV, which is four spacings of the lower half of the modes. The modes have Bose–Einstein statistics, and the structure is frozen at every temperature. Anharmonicity, the long free paths of sound waves, any electrons' heat and a film's interfaces are left out.", "known_error": "It usually reads low, and it failed its check on changes. For about 35 chalcogenide glasses and films at room temperature, it gave a median of about 0.75 of the measured value, and 0.6 to 1.15 for eight in ten. Most bulk selenides read about 0.7, as did Ge₂Sb₂Te₅, the best-measured film, while one laboratory's films and two Te-rich glasses mostly read high. It followed the changes among bulk Ge–Ga–Se glasses, but among like tellurides it did worse than assuming none. Other temperatures are unchecked, and many such glasses soften or crystallise below 600 K.", "at_300_k_w_per_m_k": 0.218, "along_x_y_and_z_at_300_k_w_per_m_k": [0.219, 0.203, 0.231], "by_temperature_w_per_m_k": {"100 K": 0.191, "150 K": 0.206, "200 K": 0.213, "250 K": 0.216, "300 K": 0.218, "400 K": 0.219, "500 K": 0.22, "600 K": 0.221}}, "dielectric_response": {"method": "Perturbation theory in r²SCAN+rVV10 by our DFT code, on one shifted k-point, with the ions' part from the harmonic modes at Γ. One soft mode can dominate that part in a cell.", "known_error": "These weren't checked against measurements, and defect levels in a quenched cell's gap can inflate them. In 99 chalcogenide cells the electronic constant was a median 6% above that of a method in VASP, and the static one 9%. In this cell, the program warned that the k-points may be too few for this response.", "electronic_dielectric_constant": 13.2, "static_dielectric_constant": 17.8, "mean_born_charges_e": {"As": -0.35, "Ge": 1.87, "Se": -1.96}}, "run_times": ["r²SCAN+rVV10 relaxation, perturbation theory with a field and Allen–Feldman sums in our DFT code (97 atoms): 835 s on 16 vCPUs (AMD EPYC)."]}